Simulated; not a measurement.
{"formula": "HfCoRh2", "space_group": "P4/mmm", "property": "relaxed structure and formation energy", "method": {"name": "r²SCAN", "program": "dft", "known_error": "On magnetic metals in our tests, it missed measured formation enthalpies by 0.08 eV per atom and volumes by 2% on average. Its competing phases and elements may have used any of our builds. Put on one zero, their energies agreed within 0.13 meV per atom in nine of ten, but about one magnetic run in fifty ended in another state."}, "notes": ["A learned potential took the relaxation's first steps, and DFT finished it. No distortion of lower symmetry was looked for, except any that an order of spins or orbitals brings, so the crystal may be unstable against one.", "The values with spin–orbit coupling rest on a further run, with no atom moved and the spins started along c. All the others leave it out.", "The hull is built from a list of measured and predicted phases of these elements, in the same method. Most of those were relaxed by a learned potential and then loosely by DFT, which in a few left the potential's cell as it was.", "In our tests the cohesive energies of 22 transition metals missed by 0.4 eV per atom on average, and a compound carries its elements' errors in proportion.", "The states at the Fermi level are averaged over about 0.1 eV.", "The formation energy is relative to hcp Hf, ferromagnetic fcc Co (lower in r²SCAN than its usual form) and fcc Rh.", "r²SCAN puts the magnetic metals Cr, Fe and Co too low in energy beside many of their compounds, so one that has been made can seem unstable, most of all where that element is among its competing phases. In our tests, the formation energies of CoSb, Co₂P, Zr₂Co, HfCo₂, FeGe, FeSi and Cr₃Si lay about 0.1 to 0.2 eV per atom above measured ones, but those of Pt's alloys with Cr or Fe (CrPt₃, FePt, FePt₃ and Fe₃Pt) lay about as far below.", "r²SCAN can give a metal moments that are too large, or that the real one lacks, and can choose the wrong order."], "structure": {"cell": {"a": 4.03, "c": 3.623}, "sites": [["Hf", "1a", 0, 0, 0], ["Co", "1c", 0.5, 0.5, 0], ["Rh", "2e", 0, 0.5, 0.5]], "relaxed_in": "r²SCAN", "before_relaxation": {"source": "a calculated one from the Alexandria database", "space_group": "P4/mmm", "cell": {"a": 3.96, "c": 3.753}, "sites": [["Hf", "1a", 0, 0, 0], ["Co", "1c", 0.5, 0.5, 0], ["Rh", "2e", 0, 0.5, 0.5]]}}, "values": {"formation_energy_eV_per_atom": -0.62, "energy_above_hull_meV_per_atom": 47, "cohesive_energy_eV_per_atom": 6.11, "band_gap_eV": 0.0, "states_at_fermi_level_per_eV_per_atom": 0.49, "unenhanced_sommerfeld_coefficient_mJ_per_K2_per_mol_of_atoms": 1.14, "density_g_per_cm3": 12.51, "volume_Å3_per_atom": 14.71, "magnetic_order": "ferromagnetic", "kind_of_order_is_decided_in_this_method": true, "net_moment_μB_per_formula_unit": 2.44, "formation_energy_with_spin_orbit_eV_per_atom": -0.621, "band_gap_with_spin_orbit_eV": 0.0, "states_at_fermi_level_with_spin_orbit_per_eV_per_atom": 0.49, "dimensions_of_bonding": 3, "is_polar": false, "nearest_neighbours_Å": {"Co–Rh": 2.71, "Hf–Rh": 2.71}, "neighbours": {"Hf": "8 Rh at 2.71 Å and 4 Co at 2.85 Å [cuboctahedron]", "Co": "8 Rh at 2.71 Å and 4 Hf at 2.85 Å [cuboctahedron]", "Rh": "4 Hf at 2.71 Å, 4 Co at 2.71 Å and 4 Rh at 2.85 Å [cuboctahedron]"}, "shortest_distances_of_other_pairs_Å": {"Hf–Hf": 3.62, "Co–Co": 3.62}, "lowest_mixture_of_other_formulas": [{"formula": "Hf3Rh5", "space_group": "Pbam", "share_of_atoms": 0.5, "formation_energy_eV_per_atom": -0.945, "structure_is_from": "the Materials Project"}, {"formula": "HfRh3", "space_group": "Pm-3m", "share_of_atoms": 0.25, "formation_energy_eV_per_atom": -0.779, "structure_is_from": "the Materials Project"}, {"formula": "Co", "share_of_atoms": 0.25}], "energy_above_that_mixture_meV_per_atom": 47}, "notes_on_the_results": {"notes": ["Another structure of this formula, one built by analogy with a form of HfMnRh₂, in space group Fm-3m, lies 76 meV per atom above the crystal."]}, "run_times": {"relaxation_and_ground_state": ["The learned potential PET-OMat, first guess at the structure, which DFT may not use (4 atoms): 8 s on 4 vCPUs (AMD EPYC).", "r²SCAN single point, 16 runs: from 9 s (4 atoms, 150 k-points, spin-polarised) to 78 s (8 atoms, 720 k-points, spin-polarised) on 4 vCPUs (Intel Xeon), summing to 6.9 min.", "r²SCAN single point, 4 runs (spin-polarised): from 12 s (16 atoms, 144 k-points, light settings) to 44 s (16 atoms, 360 k-points) on 16 vCPUs (AMD EPYC), summing to 99 s.", "r²SCAN relaxation (4 atoms, 640 k-points, spin-polarised, 6 steps): 34 s on 4 vCPUs (Intel Xeon).", "r²SCAN relaxation, 8 runs (spin-polarised): from 10 s (8 atoms, 320 k-points, 4 steps) to 62 s (8 atoms, 720 k-points, 5 steps) on 16 vCPUs, summing to 3.5 min.", "r²SCAN single point with band energies (4 atoms, 3,528 k-points, bands at 328 k-points, spin-polarised): 16 s on 16 vCPUs (AMD EPYC).", "r²SCAN single point with density of states (4 atoms, 2,304 k-points, spin-polarised): 53 s on 4 vCPUs (Intel Xeon).", "r²SCAN+SOC single point with density of states (4 atoms, 2,304 k-points): 22 s on 16 vCPUs (AMD EPYC).", "Together these used 2.1 vCPU-hours."]}}